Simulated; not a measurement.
{"formula": "Ga3Sn", "space_group": "Cmcm", "property": "Mössbauer parameters", "of": {"nucleus": "119Sn"}, "method": {"name": "r²SCAN", "program": "dft", "known_error": "In our tests its isomer shifts missed 27 measured ones by 0.12 mm/s on average, and its splittings were typically a quarter off, and too large for tin(II)."}, "notes": ["The parameters are for atoms at rest. Velocities are for the γ ray of 23.87 keV. The splitting has the sign of eQVzz, for the excited level's tabulated quadrupole moment Q of −132 mb (Stone, IAEA, INDC(NDS)-0833, 2021).", "The isomer shift is against CaSnO₃ or SnO₂, from the density at the nucleus by a straight line that is fitted to the measured shifts of 27 sites. How well it ranks similar crystals hasn't been tested.", "Spin–orbit coupling is left out, which can move the gradients at and beside Sn. In our tests it moved some heavy elements' by next to nothing, and Bi's in Bi₂Se₃ by over half.", "The remaining notes are on the crystal's structure and ground state.", "r²SCAN puts grey tin, the reference for Sn, about 0.1 eV per atom too far below white tin, the metal (against the real difference in Mehl et al., arXiv:2010.07168). So a metal's formation energy can be about 0.1 eV too high for each Sn atom, as our fit to measured intermetallics also finds, with a wide scatter. That changes its energy above the hull only where elemental Sn is a competing phase."], "values": {"sites": {"Sn": {"isomer_shift_mm_per_s": 2.71, "quadrupole_splitting_mm_per_s": -0.16, "Vzz_1e21_V_per_m2": 1.87, "asymmetry": 0.39, "Vzz_axis": "along b (towards a neighbouring Ga)"}}}, "structure": {"cell": {"a": 5.224, "b": 10.77, "c": 5.834}, "sites": [["Ga", "4c", 0, 0.1595, 0.25], ["Ga", "8f", 0, 0.3765, 0.5158], ["Sn", "4c", 0, 0.8848, 0.25]], "relaxed_in": "r²SCAN", "starting_structure": "a calculated one from the Alexandria database"}, "ground_state": {"method": "r²SCAN", "program": "dft", "energy_above_hull_meV_per_atom": 153, "magnetic_order": "none"}, "notes_on_the_results": {"notes": ["By Löwdin's projections, Sn's valence shell holds 1.47 s and 2.15 p electrons, of which the p orbital along the axis of Vzz holds 0.71 electrons, and the two across it 0.72 each on average. These counts move charge from anions to cations, so they compare only between sites with like neighbours, and to about 0.03 electron. In our tests an imbalance of under 0.2 electron followed the gradient poorly. In a few test crystals an s electron was worth about +3.6 mm/s of shift, and a p electron −0.4."]}, "run_times": {"this_property": ["r²SCAN single point with electric field gradients, 2 runs (8 atoms): 13 s (1,152 k-points) and 19 s (2,640 k-points) on 16 vCPUs (AMD EPYC).", "r²SCAN single point (8 atoms, 560 k-points): 28 s on 4 vCPUs (AMD EPYC).", "Together these used 10 vCPU-minutes."]}}